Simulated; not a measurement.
{"formula": "Cu2GaF6", "space_group": "Pnnm", "property": "orbital make-up of the electronic states", "method": {"name": "r²SCAN+U (U = 3 eV on Cu), with Löwdin's projections of the states", "program": "our DFT code", "known_error": "In our tests on eleven compounds of Cr to Ni, VASP's U, which acts on other orbitals than our DFT code's, gave the d states 1 to 9 points more of the valence edge, in one made the lowest empty state another band's, and moved the d states' centre up by up to 0.4 eV and the anion's p down by up to 0.6 in the five where those were compared, while another choice of orbitals often changes a share by 10 to 60% of itself."}, "notes": ["Our DFT code projects the states on free atoms' orbitals, made orthogonal by Löwdin's method, and our own script averages over energy, so counts and shares are approximate.", "A shell's centre is the mean energy of the middle 80% of its filled states, over all its element's atoms, and its marks are the means around their 10% and 90% points. Its count includes its share of the bonds, so a formally empty shell has one too.", "What a shell has below the lowest energy that is counted, as in the 2s bands of N, O and F, is left out, so its count can be short.", "Energies are from the valence-band top, and states are counted down to −12 eV, or −17 for Ga 4s. A shell may have gaps between its marks, so its centre is a mean and needn't be a level. Weight in a distant band can pull a mark far out, and the centre too.", "The U lowers the filled states of the shell that it acts on and raises the empty ones, so these figures depend on its size.", "The shares of the highest filled and the lowest empty state are means over any states that are degenerate with them. Those within 0.3 eV can differ, since a flatter band nearby can outweigh that state.", "The rest of the states lies in shells that aren't named, such as most elements' outer s, or in no orbital, as between the atoms. Most metals' empty p shells aren't projected on, so their neighbours' counts and shares take in part of that weight.", "The remaining notes are on the crystal's structure and ground state.", "In our tests on five chlorides and bromides, the gap in r²SCAN with a U was up to 1.5 eV too narrow. We have tested no fluoride, whose gap may be several eV too narrow.", "r²SCAN+U can choose the wrong magnetic order, or give one to a crystal that really has none."], "caution": "The crystal's structure or ground state is in some doubt; see the notes after the results.", "structure": {"cell": {"a": 4.839, "b": 5.441, "c": 8.585}, "sites": [["Cu", "4e", 0, 0, 0.1897], ["Ga", "2c", 0, 0.5, 0], ["F", "4g", 0.1773, 0.1851, 0], ["F", "8h", 0.2318, 0.6322, 0.1561]], "relaxed_in": "r²SCAN+U (U = 3 eV on Cu)", "starting_structure": "a calculated one from the Alexandria database"}, "values": {"filled_shells": {"Cu 3d": {"electrons_per_atom": 9.5, "centre_eV": -2.84, "lower_mark_eV": -5.3, "upper_mark_eV": -1.7}, "Ga 4s": {"electrons_per_atom": 0.4, "centre_eV": -9.18, "lower_mark_eV": -9.3, "upper_mark_eV": -7.5}, "Ga 4p": {"electrons_per_atom": 0.5, "centre_eV": -7.28, "lower_mark_eV": -7.9, "upper_mark_eV": -4.9}, "F 2p": {"electrons_per_atom": 5.6, "centre_eV": -5.94, "lower_mark_eV": -7.8, "upper_mark_eV": -4.1}}, "shares_within_0.3_eV_of_the_valence_band_top_percent": {"Cu 3d": 87, "F 2p": 10, "the rest": 3}, "shares_within_0.3_eV_of_the_conduction_band_bottom_percent": {"Cu 3d": 84, "F 2p": 14, "the rest": 2}, "shares_of_the_highest_filled_state_percent": {"Cu 3d": 86, "F 2p": 12, "the rest": 2}, "shares_of_the_lowest_empty_state_percent": {"Cu 3d": 84, "F 2p": 13, "Ga 4s": 1, "the rest": 2}, "other_spins_edge_below_the_valence_band_top_eV": 1.99, "other_spins_edge_above_the_conduction_band_bottom_eV": 1.56, "top_and_bottom_have_opposite_spins": false}, "ground_state": {"method": "r²SCAN+U", "program": "our DFT code", "energy_above_hull_meV_per_atom": 77, "magnetic_order": "ferromagnetic", "kind_of_order_is_decided_in_this_method": false}, "notes_on_the_results": {"notes": ["The remaining notes are on the crystal's structure and ground state.", "The lowest calculated mixture of competing phases rests on the fitted energy of Cu, with which that metal's compounds are usually off by 0.1 eV for each of its atoms, and seldom by over 0.3. Alloys and other metal-rich compounds of Cu are left out in r²SCAN+U, and one of them might lower the mixture.", "The magnetic order is undecided, since the lowest states are too close to rank with confidence.", "The electrons with a U may settle in several states, and this is the lowest that a search found in this cell."]}, "run_times": {"this_property": ["Our DFT code, r²SCAN+U single point with density of states (18 atoms, 224 k-points, 840-point k-mesh for the density of states, spin-polarised): 66 s on 16 vCPUs (AMD EPYC)."]}}